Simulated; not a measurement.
{"series": "on bare wurtzite ZnO(10-10): a precursor of Si dissociates at its bond to NMe₂", "what_changes": "the rest of the precursor", "about": "These values are gathered from the members' own records, and the series may have further members that aren't given here. A pair of members is compared in the methods that have both. The methods disagree on it if two put it in opposite orders, each by more than any stated margin, and it's otherwise too close to tell if one is within that margin. Signs are counted likewise. A percentage is null where the mean size is within the margin. Agreement between methods doesn't show that they're right.", "quantities": [{"quantity": "the barrier from the lowest earlier minimum on the surface to the saddle, in eV", "methods_and_checks": ["Plane-wave PAW DFT on slabs in the DFT code, with no zero-point terms. A learned potential proposed the structures, r²SCAN+rVV10 converged them, and any other method is a single point on those. This sort of step missed our check against measurements. Against 2 measured activation energies of water's and methanol's sticking on Si(001), with zero-point terms added, r²SCAN+rVV10 was off by 0.45 eV on average (123% of their mean size), and too low in each. On the same structures the error was 0.27 eV (74%) in HSE06-D3(BJ), 0.33 eV (92%) in rev-vdW-DF2, 0.15 eV (40%) in RPBE. An apparent activation energy of sticking is only a rough measure of the saddle's energy from the gas. No precursor was checked. RPBE has no dispersion term, so can put a state that dispersion binds, as it does a large adsorbed molecule, far too high. The methods' agreement is therefore also counted without it."], "members": [{"member": "SiH(NMe₂)₃", "note": "Its own record lists a doubt. In its adsorbed state a bond of the gas is already over 20% longer. Its saddle is very loose, or another motion's.", "r²SCAN+rVV10": 0.35, "HSE06-D3(BJ)": 0.34, "rev-vdW-DF2": 0.32, "RPBE": 0.12}, {"member": "SiMe₃(NMe₂)", "note": "Its own record lists a doubt.", "r²SCAN+rVV10": 0.68, "HSE06-D3(BJ)": 0.67, "rev-vdW-DF2": 0.73, "RPBE": 1.0}], "agreement": {"margin": 0.03, "all methods but RPBE": {"on_each_member's_sign": {"agree": 2, "disagree": 0}, "on_each_pair's_order": {"agree": 1, "disagree": 0}}, "all methods": {"on_each_member's_sign": {"agree": 2, "disagree": 0}, "on_each_pair's_order": {"agree": 1, "disagree": 0}}, "HSE06-D3(BJ) against r²SCAN+rVV10": {"on_each_member's_sign": {"agree": 2, "disagree": 0}, "on_each_pair's_order": {"agree": 1, "disagree": 0}, "mean_difference": -0.01, "mean_absolute_difference_as_percent_of_the_mean_size": 1.9, "mean_absolute_difference_in_changes_between_members_as_percent_of_their_mean_size": 0.0}, "rev-vdW-DF2 against r²SCAN+rVV10": {"on_each_member's_sign": {"agree": 2, "disagree": 0}, "on_each_pair's_order": {"agree": 1, "disagree": 0}, "mean_difference": 0.01, "mean_absolute_difference_as_percent_of_the_mean_size": 7.8, "mean_absolute_difference_in_changes_between_members_as_percent_of_their_mean_size": 24.2}, "RPBE against r²SCAN+rVV10": {"on_each_member's_sign": {"agree": 2, "disagree": 0}, "on_each_pair's_order": {"agree": 1, "disagree": 0}, "mean_difference": 0.045, "mean_absolute_difference_as_percent_of_the_mean_size": 53.4, "mean_absolute_difference_in_changes_between_members_as_percent_of_their_mean_size": 166.7}}}, {"quantity": "the largest rise on the whole way from the reactants to the products, any desorption included, in eV", "methods_and_checks": ["Plane-wave PAW DFT on slabs in the DFT code, with no zero-point terms. A learned potential proposed the structures, r²SCAN+rVV10 converged them, and any other method is a single point on those. This sort of step missed our check against measurements. Against 2 measured activation energies of water's and methanol's sticking on Si(001), with zero-point terms added, r²SCAN+rVV10 was off by 0.45 eV on average (123% of their mean size), and too low in each. On the same structures the error was 0.27 eV (74%) in HSE06-D3(BJ), 0.33 eV (92%) in rev-vdW-DF2, 0.15 eV (40%) in RPBE. An apparent activation energy of sticking is only a rough measure of the saddle's energy from the gas. No precursor was checked. RPBE has no dispersion term, so can put a state that dispersion binds, as it does a large adsorbed molecule, far too high. The methods' agreement is therefore also counted without it."], "members": [{"member": "SiH(NMe₂)₃", "note": "Its own record lists a doubt. In its adsorbed state a bond of the gas is already over 20% longer. Its saddle is very loose, or another motion's.", "r²SCAN+rVV10": 0.35, "HSE06-D3(BJ)": 0.34, "rev-vdW-DF2": 0.32, "RPBE": 0.16}, {"member": "SiMe₃(NMe₂)", "note": "Its own record lists a doubt.", "r²SCAN+rVV10": 0.68, "HSE06-D3(BJ)": 0.67, "rev-vdW-DF2": 0.73, "RPBE": 1.0}], "agreement": {"margin": 0.03, "all methods but RPBE": {"on_each_member's_sign": {"agree": 2, "disagree": 0}, "on_each_pair's_order": {"agree": 1, "disagree": 0}}, "all methods": {"on_each_member's_sign": {"agree": 2, "disagree": 0}, "on_each_pair's_order": {"agree": 1, "disagree": 0}}, "HSE06-D3(BJ) against r²SCAN+rVV10": {"on_each_member's_sign": {"agree": 2, "disagree": 0}, "on_each_pair's_order": {"agree": 1, "disagree": 0}, "mean_difference": -0.01, "mean_absolute_difference_as_percent_of_the_mean_size": 1.9, "mean_absolute_difference_in_changes_between_members_as_percent_of_their_mean_size": 0.0}, "rev-vdW-DF2 against r²SCAN+rVV10": {"on_each_member's_sign": {"agree": 2, "disagree": 0}, "on_each_pair's_order": {"agree": 1, "disagree": 0}, "mean_difference": 0.01, "mean_absolute_difference_as_percent_of_the_mean_size": 7.8, "mean_absolute_difference_in_changes_between_members_as_percent_of_their_mean_size": 24.2}, "RPBE against r²SCAN+rVV10": {"on_each_member's_sign": {"agree": 2, "disagree": 0}, "on_each_pair's_order": {"agree": 1, "disagree": 0}, "mean_difference": 0.065, "mean_absolute_difference_as_percent_of_the_mean_size": 49.5, "mean_absolute_difference_in_changes_between_members_as_percent_of_their_mean_size": 154.5}}}, {"quantity": "the saddle's energy from the gas, in eV", "methods_and_checks": ["Plane-wave PAW DFT on slabs in the DFT code, with no zero-point terms. A learned potential proposed the structures, r²SCAN+rVV10 converged them, and any other method is a single point on those. This sort of step missed our check against measurements. Against 2 measured activation energies of water's and methanol's sticking on Si(001), with zero-point terms added, r²SCAN+rVV10 was off by 0.45 eV on average (123% of their mean size), and too low in each. On the same structures the error was 0.27 eV (74%) in HSE06-D3(BJ), 0.33 eV (92%) in rev-vdW-DF2, 0.15 eV (40%) in RPBE. An apparent activation energy of sticking is only a rough measure of the saddle's energy from the gas. No precursor was checked. RPBE has no dispersion term, so can put a state that dispersion binds, as it does a large adsorbed molecule, far too high. The methods' agreement is therefore also counted without it."], "members": [{"member": "SiH(NMe₂)₃", "note": "Its own record lists a doubt. In its adsorbed state a bond of the gas is already over 20% longer. Its saddle is very loose, or another motion's.", "r²SCAN+rVV10": -2.11, "HSE06-D3(BJ)": -2.09, "rev-vdW-DF2": -1.72, "RPBE": 0.16}, {"member": "SiMe₃(NMe₂)", "note": "Its own record lists a doubt.", "r²SCAN+rVV10": -1.0, "HSE06-D3(BJ)": -0.98, "rev-vdW-DF2": -0.71, "RPBE": 0.88}], "agreement": {"margin": 0.03, "all methods but RPBE": {"on_each_member's_sign": {"agree": 2, "disagree": 0}, "on_each_pair's_order": {"agree": 1, "disagree": 0}}, "all methods": {"on_each_member's_sign": {"agree": 0, "disagree": 2}, "on_each_pair's_order": {"agree": 1, "disagree": 0}}, "HSE06-D3(BJ) against r²SCAN+rVV10": {"on_each_member's_sign": {"agree": 2, "disagree": 0}, "on_each_pair's_order": {"agree": 1, "disagree": 0}, "mean_difference": 0.02, "mean_absolute_difference_as_percent_of_the_mean_size": 1.3, "mean_absolute_difference_in_changes_between_members_as_percent_of_their_mean_size": 0.0}, "rev-vdW-DF2 against r²SCAN+rVV10": {"on_each_member's_sign": {"agree": 2, "disagree": 0}, "on_each_pair's_order": {"agree": 1, "disagree": 0}, "mean_difference": 0.34, "mean_absolute_difference_as_percent_of_the_mean_size": 21.9, "mean_absolute_difference_in_changes_between_members_as_percent_of_their_mean_size": 9.0}, "RPBE against r²SCAN+rVV10": {"on_each_member's_sign": {"agree": 0, "disagree": 2}, "on_each_pair's_order": {"agree": 1, "disagree": 0}, "mean_difference": 2.08, "mean_absolute_difference_as_percent_of_the_mean_size": 133.4, "mean_absolute_difference_in_changes_between_members_as_percent_of_their_mean_size": 35.1}}}, {"quantity": "the adsorption energy, in eV", "methods_and_checks": ["Plane-wave PAW DFT on slabs in the DFT code, with no zero-point terms. A learned potential proposed the structures, r²SCAN+rVV10 converged them, and any other method is a single point on those. This sort of step missed our check against measurements. Against 2 measured activation energies of water's and methanol's sticking on Si(001), with zero-point terms added, r²SCAN+rVV10 was off by 0.45 eV on average (123% of their mean size), and too low in each. On the same structures the error was 0.27 eV (74%) in HSE06-D3(BJ), 0.33 eV (92%) in rev-vdW-DF2, 0.15 eV (40%) in RPBE. An apparent activation energy of sticking is only a rough measure of the saddle's energy from the gas. No precursor was checked. RPBE has no dispersion term, so can put a state that dispersion binds, as it does a large adsorbed molecule, far too high. The methods' agreement is therefore also counted without it."], "members": [{"member": "SiH(NMe₂)₃", "note": "Its own record lists a doubt. In its adsorbed state a bond of the gas is already over 20% longer.", "r²SCAN+rVV10": -2.46, "HSE06-D3(BJ)": -2.43, "rev-vdW-DF2": -2.03, "RPBE": 0.04}, {"member": "SiMe₃(NMe₂)", "note": "Its own record lists a doubt.", "r²SCAN+rVV10": -1.67, "HSE06-D3(BJ)": -1.65, "rev-vdW-DF2": -1.44, "RPBE": -0.13}], "agreement": {"margin": 0.03, "all methods but RPBE": {"on_each_member's_sign": {"agree": 2, "disagree": 0}, "on_each_pair's_order": {"agree": 1, "disagree": 0}}, "all methods": {"on_each_member's_sign": {"agree": 1, "disagree": 1}, "on_each_pair's_order": {"agree": 0, "disagree": 1}}, "HSE06-D3(BJ) against r²SCAN+rVV10": {"on_each_member's_sign": {"agree": 2, "disagree": 0}, "on_each_pair's_order": {"agree": 1, "disagree": 0}, "mean_difference": 0.025, "mean_absolute_difference_as_percent_of_the_mean_size": 1.2, "mean_absolute_difference_in_changes_between_members_as_percent_of_their_mean_size": 1.3}, "rev-vdW-DF2 against r²SCAN+rVV10": {"on_each_member's_sign": {"agree": 2, "disagree": 0}, "on_each_pair's_order": {"agree": 1, "disagree": 0}, "mean_difference": 0.33, "mean_absolute_difference_as_percent_of_the_mean_size": 16.0, "mean_absolute_difference_in_changes_between_members_as_percent_of_their_mean_size": 25.3}, "RPBE against r²SCAN+rVV10": {"on_each_member's_sign": {"agree": 1, "disagree": 1}, "on_each_pair's_order": {"agree": 0, "disagree": 1}, "mean_difference": 2.02, "mean_absolute_difference_as_percent_of_the_mean_size": 97.8, "mean_absolute_difference_in_changes_between_members_as_percent_of_their_mean_size": 121.5}}}, {"quantity": "the reaction energy, in eV", "methods_and_checks": ["Plane-wave PAW DFT on slabs in the DFT code, with no zero-point terms. A learned potential proposed the structures, r²SCAN+rVV10 converged them, and any other method is a single point on those. This sort of step missed our check against measurements. Against 2 measured activation energies of water's and methanol's sticking on Si(001), with zero-point terms added, r²SCAN+rVV10 was off by 0.45 eV on average (123% of their mean size), and too low in each. On the same structures the error was 0.27 eV (74%) in HSE06-D3(BJ), 0.33 eV (92%) in rev-vdW-DF2, 0.15 eV (40%) in RPBE. An apparent activation energy of sticking is only a rough measure of the saddle's energy from the gas. No precursor was checked. RPBE has no dispersion term, so can put a state that dispersion binds, as it does a large adsorbed molecule, far too high. The methods' agreement is therefore also counted without it."], "members": [{"member": "SiH(NMe₂)₃", "note": "Its own record lists a doubt. In its adsorbed state a bond of the gas is already over 20% longer.", "r²SCAN+rVV10": -2.66, "HSE06-D3(BJ)": -2.65, "rev-vdW-DF2": -2.33, "RPBE": -0.67}, {"member": "SiMe₃(NMe₂)", "note": "Its own record lists a doubt.", "r²SCAN+rVV10": -1.72, "HSE06-D3(BJ)": -1.69, "rev-vdW-DF2": -1.41, "RPBE": 0.19}], "agreement": {"margin": 0.03, "all methods but RPBE": {"on_each_member's_sign": {"agree": 2, "disagree": 0}, "on_each_pair's_order": {"agree": 1, "disagree": 0}}, "all methods": {"on_each_member's_sign": {"agree": 1, "disagree": 1}, "on_each_pair's_order": {"agree": 1, "disagree": 0}}, "HSE06-D3(BJ) against r²SCAN+rVV10": {"on_each_member's_sign": {"agree": 2, "disagree": 0}, "on_each_pair's_order": {"agree": 1, "disagree": 0}, "mean_difference": 0.02, "mean_absolute_difference_as_percent_of_the_mean_size": 0.9, "mean_absolute_difference_in_changes_between_members_as_percent_of_their_mean_size": 2.1}, "rev-vdW-DF2 against r²SCAN+rVV10": {"on_each_member's_sign": {"agree": 2, "disagree": 0}, "on_each_pair's_order": {"agree": 1, "disagree": 0}, "mean_difference": 0.32, "mean_absolute_difference_as_percent_of_the_mean_size": 14.6, "mean_absolute_difference_in_changes_between_members_as_percent_of_their_mean_size": 2.1}, "RPBE against r²SCAN+rVV10": {"on_each_member's_sign": {"agree": 1, "disagree": 1}, "on_each_pair's_order": {"agree": 1, "disagree": 0}, "mean_difference": 1.95, "mean_absolute_difference_as_percent_of_the_mean_size": 89.0, "mean_absolute_difference_in_changes_between_members_as_percent_of_their_mean_size": 8.5}}}]}